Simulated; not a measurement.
{"formula": "AmICl", "space_group": "Pnma", "property": "refractive index and optical absorption", "method": {"name": "r²SCAN+rVV10 by independent particles, moved to HSE06's gap, without excitons, local fields, phonons or spin–orbit coupling", "program": "dft", "known_error": "In our test on PbTe, whose gap spin–orbit coupling nearly closes, this method falsely made it a solar cell of 28% efficiency."}, "notes": ["Spin–orbit coupling, which is left out, may change the gap and this spectrum.", "The onsets share the error of HSE06's gap. We have no test on such magnets, and in our tests on four magnetic dioxides of actinides HSE06 missed the measured gap by 0.3 eV on average.", "The remaining notes are on the crystal's structure and ground state.", "Nearly all the compounds of Am from which the hull is built are copies of like elements' compounds, so a missing competing phase is likelier than usual.", "In our tests against measurement, r²SCAN bound trivalent americium too weakly, by about 0.8 eV for each Am atom, and tetravalent by 0.4. So it can make americium divalent where it really isn't.", "r²SCAN puts the filled 5f levels of americium too high and the empty ones too low, so the real gap may be much wider than r²SCAN's, as it was by 1.5 to 2 eV in our tests of three dioxides.", "The ground state's two gaps alone don't show whether spin–orbit coupling has inverted the bands.", "With spin–orbit coupling a gap in r²SCAN+rVV10 is usually too narrow, unless the bands are inverted, so it needn't be nearer the real one than the gap without.", "r²SCAN+rVV10 can choose the wrong magnetic order, or give one to a crystal that really has none."], "caution": "Some of these results are doubtful; see the notes after them.", "values": {"refractive_index_at_long_wavelengths": 2.25, "electronic_permittivity": 5.06, "refractive_index_at_589_nm": 2.42, "refractive_index_at_589_nm_by_polarisation": {"along a": 2.42, "along b": 2.47, "along c": 2.37}, "birefringence_at_long_wavelengths": 0.053, "birefringence_at_589_nm": 0.097, "abbe_number": null, "onset_of_direct_absorption_at_1_per_μm_eV": 2.26, "onset_above_band_gap_eV": 0.16, "onset_of_direct_absorption_at_10_per_μm_eV": 3.09, "direct_absorption_at_589_nm_per_μm": 0, "efficiency_of_an_ideal_solar_cell_0.5_μm_thick_by_direct_absorption_percent": 15.5}, "structure": {"cell": {"a": 8.086, "b": 4.625, "c": 9.335}, "sites": [["Am", "4c", 0.2189, 0.25, 0.125], ["I", "4c", 0.4729, 0.25, 0.8319], ["Cl", "4c", 0.3571, 0.25, 0.436]], "relaxed_in": "r²SCAN+rVV10", "starting_structure": "a guess, made by putting other elements into another crystal's structure, with its cell estimated from like compounds, by learned potentials and a fit to DFT's volumes"}, "ground_state": {"method": "r²SCAN+rVV10", "program": "dft", "energy_above_hull_meV_per_atom": 0, "magnetic_order": "ferromagnetic"}, "notes_on_the_results": {"notes": ["Spin–orbit coupling takes much of r²SCAN+rVV10's gap, so this spectrum, which lacks it, may be far from the real one.", "Every transition is moved up by 1.13 eV, which makes the least direct gap 2.11 eV, as in HSE06. That is also its band gap.", "The transition across r²SCAN+rVV10's least direct gap, at Γ, is weak: its Kane energy 2|p|²/m is 0.06 eV, as a mean over polarisations (0.00 along a, 0.00 along b and 0.17 along c). That is summed over the 2 transitions within about 0.03 eV of the lowest. No transition at that point up to 3.0 eV higher has a mean Kane energy of 1 eV.", "Some polarisation reaches 1 per μm at 2.21 eV, and at 2.44 eV all of them do, a spread of 0.23 eV. By axis, it is first reached at 2.34 eV along a, 2.21 eV along b and 2.44 eV along c.", "Up to 9 eV, the mean ε₂, smoothed by 0.1 eV, has peaks of 3.4 at 3.6 eV and 9.1 at 7.7 eV.", "The mean index rises by 0.1497 from 656 to 486 nm, for an Abbe number of 9.5, which doesn't count, since the crystal absorbs at or near those wavelengths.", "Sunlight (AM1.5G) offers 12.4 mA/cm² above the band gap of 2.11 eV, of which a film 500 nm thick on a mirror, with no reflection at its front, absorbs 9.4. With only the radiative loss of a perfect absorber with that gap, a film's efficiency would be 15.5%. That is as uncertain as the absorption near the edge.", "The shift exceeds the gap that it corrects, so the strength of the absorption near the edge is uncertain. Where that absorption is strong, the index is uncertain too, even at long wavelengths. In a magnet one shift for all transitions is crude, and those within an ion's own shell, which colour many such crystals, are missing. With Am, spin–orbit coupling could lower the edge by anything from almost nothing to about 1.2 eV, and no value from this spectrum is corrected for that. If p, d or f levels of Am and I form a band edge, spin–orbit coupling mixes them, which can brighten a weak or forbidden transition, though not one that parity forbids, and can shrink the spread between polarisations. r²SCAN+rVV10 misplaces the f levels of Am, so the transitions from or to them are unreliable."]}, "run_times": {"this_property": ["HSE06 single point with band energies (12 atoms, 45 k-points, bands at 7 k-points, spin-polarised): 10 min on 16 vCPUs (Intel Xeon).", "r²SCAN+rVV10 single point with independent-particle optics, 2 runs (12 atoms, 128 k-points, spin-polarised): 2.2 min (1 k-point for the optics, 68 empty bands) and 13 min (110 empty bands, k·p interpolation between the k-points) on 16 vCPUs (Intel Xeon).", "Together these used 6.9 vCPU-hours."]}}